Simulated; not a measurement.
{"formula": "Cs2LiInBi2", "space_group": "Ibam", "property": "band gap under pressure", "method": {"name": "r²SCAN+rVV10, from cells of slightly less and more volume with the shape and atoms relaxed, at 0 K", "program": "dft", "known_error": "In our tests of r²SCAN on nine mostly stiff crystals without moments, the gap's dE/d ln V was on average 1.0 eV from the measured one and its dE/dP 7 meV per GPa, though a soft crystal's error per GPa can be many times that."}, "notes": ["The remaining notes are on the crystal's structure and ground state.", "Without spin–orbit coupling, the gap in r²SCAN+rVV10 of a compound of Pb, Bi or Po can be far wider than the real one, as it is in PbTe and Bi₂Te₃.", "With spin–orbit coupling a gap in r²SCAN+rVV10 is usually too narrow, so it needn't be nearer the real one than the gap without."], "caution": "Some of these results are doubtful; see the notes after them.", "values": {"gap_slope_with_pressure_meV_per_GPa": -64.8, "gap_slope_with_log_volume_eV": 1.11, "least_direct_gap_slope_with_log_volume_eV": 0.53, "hydrostatic_bulk_modulus_GPa": 17.1}, "structure": {"cell": {"a": 7.191, "b": 17.571, "c": 7.243}, "sites": [["Cs", "8j", 0.2412, 0.1716, 0], ["Li", "4a", 0, 0, 0.25], ["In", "4b", 0.5, 0, 0.25], ["Bi", "8j", 0.2411, 0.4074, 0]], "relaxed_in": "r²SCAN+rVV10", "starting_structure": "a calculated one, made by putting other elements into a structure from the Materials Project or the Crystallography Open Database and relaxing it with the learned potential PET-OMat"}, "ground_state": {"method": "r²SCAN+rVV10", "program": "dft", "energy_above_hull_meV_per_atom": 0, "band_gap_eV": 0.57, "band_gap_with_spin_orbit_eV": 0.0, "magnetic_order": "none"}, "notes_on_the_results": {"notes": ["With 2% less and more volume (steps of 0.02 in ln V), and the shape and atoms relaxed, the pressure changes by +0.36 and −0.32 GPa, which is a bulk modulus of 17.1 GPa. Each 1% of volume changes a by 0.33%, b by 0.35% and c by 0.32%.", "The r²SCAN+rVV10 gap changes by −23 meV when squeezed and by +21 meV when stretched, so dE/d ln V is 1.11 eV and dE/dP is −64.8 meV per GPa.", "The least direct gap changes by −11 meV when squeezed and by +10 meV when stretched, so its dE/d ln V is 0.53 eV and its dE/dP is −30.9 meV per GPa.", "A slope of under 1 eV in the volume is within the method's error, so even its sign is unsure.", "Spin–orbit coupling closes the gap in r²SCAN+rVV10, so these values, which leave it out, may be far off."]}, "run_times": {"this_property": ["r²SCAN+rVV10 relaxation in a fixed cell, 8 runs (12 atoms, 96 k-points): from 7 s (3 steps) to 32 s (4 steps) on 16 vCPUs, summing to 1.9 min.", "r²SCAN+rVV10 single point with band energies, 3 runs (12 atoms, 72 k-points): from 10 s to 11 s (both of those: bands at 25 k-points) on 16 vCPUs (Intel Xeon), summing to 31 s.", "Together these used 39 vCPU-minutes."]}}